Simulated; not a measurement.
{"formula": "LaCuOSe", "space_group": "P4/nmm", "property": "point defect", "of": {"defect": "Zr on La's site"}, "method": {"name": "HSE06 supercell at one k-point, with the atoms held where r²SCAN left them after a search in PBEsol, and corrected for its size", "program": "VASP 6.6.1, with our DFT code for the band gap and the permittivities, and pydefect 0.10.1 for the correction", "known_error": "Twenty donors' levels were 0.13 eV from measured ones on average, but the eight deeper than 0.1 eV were 0.3 off and the worst 1.2."}, "notes": ["Charges from +1 to −1 were calculated, in a supercell of 64 atoms whose images lie 11.5 Å apart. There, at one mean-value k-point, away from Γ, VASP relaxed eight defect structures with PBEsol, and then, with r²SCAN, the best at each charge that the defect held. A relaxation stops, often at its first step in the second functional, once it is predicted to gain under 4 meV more in the first or 8 meV in the second, and that gain is counted. One that runs out of steps may have up to 50 meV left. The size correction (after Kumagai and Oba) uses a static permittivity of 17 to 21 by axis.", "Where Zr has a partly filled d or f shell, its levels are less sure, since its structures and spins come from semilocal functionals, and a hybrid too can misplace such a shell. Much of the conduction-band bottom lies on La, whose 4f levels r²SCAN misplaces, so the defect's levels are less sure than usual.", "Only the nearest neighbours are listed, so longer bonds may be left out.", "The remaining notes are on the crystal's structure and ground state.", "r²SCAN puts Cu's and Ag's filled d levels too high, so such a compound's gap is typically 0.6 to 1.1 eV too narrow, and can close."], "caution": "Some of these results are doubtful; see the notes after them.", "values": {"host_band_gap_eV": 2.71, "stable_charges": [1, 0], "transition_levels": [{"charges": "+1/0", "above_valence_band_eV": 1.81, "below_conduction_band_eV": 0.9}]}, "structure": {"origin_choice": 2, "cell": {"a": 4.057, "c": 8.815}, "sites": [["La", "2c", 0.25, 0.25, 0.3596], ["Cu", "2a", 0.75, 0.25, 0], ["O", "2b", 0.75, 0.25, 0.5], ["Se", "2c", 0.25, 0.25, 0.8331]], "relaxed_in": "r²SCAN", "starting_structure": "a measured one from the Crystallography Open Database"}, "ground_state": {"method": "r²SCAN", "program": "our DFT code", "energy_above_hull_meV_per_atom": 0, "magnetic_order": "none"}, "notes_on_the_results": {"notes": ["VASP then ran HSE06 on three of the defect's structures and on the perfect cell, with the atoms held. Those are the states that were stable in r²SCAN or might become so, with any other spin that lay lowest in PBEsol but that neither of the two could hold, and the hybrid hasn't tested any other charge. The valence-band top is the perfect cell's highest level, moved by r²SCAN's step from its k-point to the true top, and the gap of 2.7 eV is HSE06's by our DFT code.", "As the Fermi level rises through the gap, the defect's charge goes from +1 to 0. (+1/0) lies 1.81 eV above the valence-band top and 0.90 eV below the conduction-band bottom. No negative state was found to be stable in the gap (though the crossing (0/−1) lies only 0.17 eV inside the conduction band).", "Counting from the valence-band top, the study from r²SCAN's energies, in the same gap, has (+1/0) at 1.83 eV; (0/−1) at 2.71 eV. Not all of that study's levels are settled.", "At a charge of +1, it has 4 O at 2.05 Å and 4 Se at 3.47 Å, where La had 4 O at 2.38 Å and 4 Se at 3.33 Å, and lies 0.4 Å off the site. At a charge of 0, with one unpaired electron and 82% of the atoms' spin on one Zr, it has 4 O at 2.09 Å, where La had 4 O at 2.38 Å and 4 Se at 3.33 Å (of which 4 Se are now 3.59 Å away), and lies 0.5 Å off the site.", "HSE06 often makes so wide a gap too narrow, by a few tenths of an eV or, in the widest, by over 2 eV, so levels may lie further from one edge or both than is given, and one just inside the true gap may be missed."]}, "run_times": {"this_property": ["Our DFT code, r²SCAN single point (8 atoms, 64 k-points): 8 s on 4 vCPUs (AMD EPYC).", "Our DFT code, HSE06 single point with band energies (8 atoms, 64 k-points, bands at 2 k-points): 39 s on 16 vCPUs (AMD EPYC).", "Our DFT code, r²SCAN single point with band energies (8 atoms, 128 k-points, bands at 4 k-points): 8 s on 4 vCPUs (AMD EPYC).", "Our DFT code, r²SCAN DFPT Γ-point phonons, permittivity and Born charges with their ground state (8 atoms, 100 k-points, further k-points of its own for the field's response): 32 s on 16 vCPUs (AMD EPYC).", "pydefect, finite-size charge corrections, 10 runs: 2 to 3 s each on 4 vCPUs (AMD EPYC), summing to 21 s.", "Its runs, timed or not, include those on the perfect crystal, and the semilocal search for the defect's structures."]}}